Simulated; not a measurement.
{"reaction": "ZrCl4 + NH3 → ZrCl3(NH2) + HCl", "what": "Exchange of Cl in zirconium tetrachloride with NH3, in the gas", "ligands": {"NH2": "amido"}, "about": "Each species is calculated as one uncharged molecule in vacuum, in its lowest form found, whatever its form in a real solid, liquid or vapour. Molecules are chosen to fill series, and some have never been made.", "series": ["Exchange of Cl in MCl4 with NH3, in the gas", "Exchange of X in ZrX4 with NH3, in the gas", "Exchange of Cl in ZrCl4 with a co-reactant, in the gas"], "method": {"program": "The DFT code, in Gaussian basis sets, with all electrons and scalar relativity (X2C).", "structures": "Shapes, conformers and spins were searched with the learned potential OrbMol-v2. The lowest few of each spin were then relaxed in PBE0-D3(BJ), which also gave the harmonic vibrations. That used x2c-TZVPPall on C and H, and the energies' basis on other atoms.", "energies": "Single points on those structures, each with a search for lower electronic states, in x2c-TZVPPall (quadruple zeta from K on) with added diffuse functions, and with no counterpoise correction. Open shells are unrestricted, and so is a singlet where that lowers it. Each species has the spin that is lowest in ωB97M-V, which is the main method. ωB97M(2) is a double hybrid.", "CCSD(T)": "On restricted Hartree–Fock orbitals, in x2c-TZVPPall, plus MP2's change on going to x2c-QZVPPall with added diffuse functions. Hf to Hg instead have cc-pwCVTZ-PP and cc-pwCVQZ-PP, with core potentials. The valence is correlated, with any shells just under it, and the rest is frozen. It isn't extrapolated to a complete basis.", "thermal_terms": "An ideal gas at 1 bar, of rigid rotors with PBE0-D3(BJ)'s unscaled harmonic vibrations. The entropy of modes under about 100 cm⁻¹ is damped by Grimme's formula. Only one conformer counts, so entropies and free energies of floppy molecules are rough. All the methods share these terms, and the spin–orbit shift.", "charges_and_bond_orders": "Intrinsic charges and spin populations come from the DFT code's own form of intrinsic atomic orbitals, and bond orders are Wiberg–Mayer indices in similar orbitals.", "spin_orbit_coupling": "Its shift is that of self-consistent two-component PBE0, in a triple-zeta basis with spin–orbit core potentials on heavy atoms. A light degenerate radical has its first-order lowering instead, and a free F, Cl or Br atom has its hydride's shift plus that lowering (an atom's from the DFT code's built-in PBE atom)."}, "check_against_measurements": "This reaction counts as unchecked, as the check had too few cases like it. On 30 measured exchange enthalpies (nearly all the mean, per ligand, of replacing all of a centre's halides, methyls or hydrides with HF or water), ωB97M-V is off by a mean of 5 kJ/mol (11%), and passes the marks that were set beforehand.", "check_of_the_search": "Of 139 random reactions that were searched again, with 2.5 times the effort and other random starts, 0 of 263 species and 2 of 32 saddles came out over 4 kJ/mol lower. The largest fall in a barrier was 41 kJ/mol (13%). The reaction enthalpies moved by a mean of 0.1 kJ/mol (0.04%). That leaves out 1 whose repeat hadn't ended.", "products_less_reactants": {"enthalpy_at_298_K_kJ_per_mol": {"ωB97M-V": 75.2, "PBE0-D3(BJ)": 78.9, "r²SCAN-D4": 81.1, "ωB97M(2)": 77.7, "CCSD(T)": 75.8}, "agreement": "The 5 values agree on its sign. They span 6 kJ/mol, or 8% of ωB97M-V's.", "its_parts_kJ_per_mol": {"ωB97M-V electronic energy": 86.5, "spin–orbit shift": 0.0, "PBE0-D3(BJ) zero-point energy": -12.8, "heating to 298 K": 1.5}, "PBE0-D3(BJ)_entropy_at_298_K_J_per_mol_K": 25, "ωB97M-V_Gibbs_energy_at_1_bar_kJ_per_mol": {"298 K": 68, "500 K": 62, "700 K": 56}, "D3(BJ)_dispersion's_part_of_PBE0's_value_kJ_per_mol": 0.4}, "barrier": {"path": "One step, in the reactant's spin, in which one molecule of the co-reactant binds to the centre, and passes a hydrogen to the leaving ligand's donor atom. No other mechanism was searched, and one may be faster. Any complex of the two reactants isn't calculated here. Where a Lewis acid meets a base such as NH3 or H2O, the barrier from their complex can be higher by 100 kJ/mol or more.", "search": "It's the lowest found in 16 tries with the learned potential OrbMol-v2, refined in PBE0-D3(BJ). It was followed downhill to both sides in PBE0-D3(BJ) too.", "check_against_measurements": "This kind of step is unchecked, as the check had no such case. A check on 9 measured activation energies (of β-hydride elimination from alkyls of B, Al and Ga, and of the decay of SiH4, Si2H6 and GeH4) missed its marks, as only 5 gave a saddle in PBE0. With ωB97M-V added for such saddles, 9 of the same cases give one, and ωB97M-V is off by a mean of 10 kJ/mol (6.3%), and most on Si2H6, whose saddle lies under its products. Its changes between like molecules are 83% off, and too few are clear for a verdict.", "notes": ["In enthalpy the saddle lies below the separate products, so parting those takes more than this barrier."], "from_the_separate_reactants_to_the_saddle_without_tunnelling": {"enthalpy_at_298_K_kJ_per_mol": {"ωB97M-V": 70.8, "PBE0-D3(BJ)": 65.9, "r²SCAN-D4": 66.2, "ωB97M(2)": 74.3, "CCSD(T)": 73.0}, "agreement": "The 5 values agree on its sign. They span 8 kJ/mol, or 12% of ωB97M-V's.", "its_parts_kJ_per_mol": {"ωB97M-V electronic energy": 81.4, "spin–orbit shift": 0.0, "PBE0-D3(BJ) zero-point energy": -7.0, "heating to 298 K": -3.6}, "PBE0-D3(BJ)_entropy_at_298_K_J_per_mol_K": -130, "ωB97M-V_Gibbs_energy_at_1_bar_kJ_per_mol": {"298 K": 109, "500 K": 136, "700 K": 163}, "D3(BJ)_dispersion's_part_of_PBE0's_value_kJ_per_mol": -9.9}, "saddle_in_PBE0-D3(BJ)": {"imaginary_wavenumber_cm⁻¹": 79, "breaking": [{"bond": "N–H", "length_Å": 1.723, "order": 0.17}, {"bond": "Zr–Cl", "length_Å": 3.202, "order": 0.13}], "forming": [{"bond": "Cl–H", "length_Å": 1.348, "order": 0.74}, {"bond": "Zr–N", "length_Å": 2.056, "order": 0.91}], "moving_hydrogen's_intrinsic_charge_e": 0.23, "centre's_intrinsic_charge_e": 1.34, "atoms_Å": "Zr 0.000 0.000 0.000; Cl -0.311 -1.762 1.491; Cl -0.247 -0.348 -2.290; Cl 2.262 0.502 0.226; Cl -3.198 -0.123 -0.100; N -0.940 1.717 0.627; H -2.425 0.907 0.299; H -0.985 1.985 1.603; H -0.959 2.560 0.065"}}, "rates": {"method": "Transition-state theory for this one path, with no tunnelling or recrossing, for a free precursor molecule in 100 Pa of the co-reactant. It's capped where the step or its reverse would outrun the collisions of hard spheres 5 Å across. Where the two bind by over about 90 kJ/mol, most of the precursor can be held as their complex, and reacts more slowly than this. It's the forward rate alone, in the high-pressure limit, so a small molecule at a reactor's pressure can be far slower, and a surface far faster. The rates aren't checked against measurements, and an error of 10 kJ/mol changes one 8-fold at 300 °C. The methods share their entropies, whose error can be tenfold too, and isn't in the spread.", "200 °C": {"log10_of_the_rate_per_s": {"ωB97M-V": -4.7, "PBE0-D3(BJ)": -4.1, "r²SCAN-D4": -4.2, "ωB97M(2)": -5.0, "CCSD(T)": -4.9}, "spread_across_methods_in_powers_of_ten": 0.9, "in_ωB97M-V": {"set_by": "the saddle", "ΔH_kJ_per_mol": 72, "log10_of_the_prefactor_of_exp(−ΔH/RT)_per_s": 3.3}}, "300 °C": {"log10_of_the_rate_per_s": {"ωB97M-V": -3.2, "PBE0-D3(BJ)": -2.8, "r²SCAN-D4": -2.8, "ωB97M(2)": -3.5, "CCSD(T)": -3.4}, "spread_across_methods_in_powers_of_ten": 0.8, "in_ωB97M-V": {"set_by": "the saddle", "ΔH_kJ_per_mol": 73, "log10_of_the_prefactor_of_exp(−ΔH/RT)_per_s": 3.4}}, "400 °C": {"log10_of_the_rate_per_s": {"ωB97M-V": -2.2, "PBE0-D3(BJ)": -1.8, "r²SCAN-D4": -1.8, "ωB97M(2)": -2.5, "CCSD(T)": -2.4}, "spread_across_methods_in_powers_of_ten": 0.6, "in_ωB97M-V": {"set_by": "the saddle", "ΔH_kJ_per_mol": 74, "log10_of_the_prefactor_of_exp(−ΔH/RT)_per_s": 3.6}}}, "species": [{"species": "ZrCl4", "name": "zirconium tetrachloride", "formula": "Cl4Zr", "spin": "singlet", "starts_relaxed": {"by the learned potential": 16, "by DFT, until clearly higher": 3}, "in_PBE0-D3(BJ)": {"bonds_to_the_centre": [{"ligand": "Cl", "count": 4, "distances_Å": {"Zr–Cl": 2.316}, "bond_order": 1.06, "relaxed_force_constant_N_per_m": 249, "ligand's_intrinsic_charge_e": -0.32}], "angles_degrees": {"Cl–Zr–Cl": [109, 110]}, "centre's_charge_e": {"intrinsic": 1.26, "Bader": 2.37}, "dipole_moment_D": 0.0, "highest_filled_level_eV": -9.71, "orbital_gap_eV": 7.02, "zero_point_energy_kJ_per_mol": 13.0, "entropy_at_298_K_J_per_mol_K": 363, "strongest_harmonic_infrared_bands_[cm⁻¹,km/mol]": [[105, 8], [427, 352]], "atoms_Å": "Zr 0.000 0.000 0.000; Cl 0.553 -2.246 0.125; Cl 0.096 0.698 -2.206; Cl 1.498 1.234 1.263; Cl -2.144 0.314 0.816"}}, {"species": "NH3", "name": "ammonia", "formula": "H3N", "smiles": "N", "spin": "singlet"}, {"species": "ZrCl3(NH2)", "name": "amidotrichlorozirconium", "formula": "H2Cl3NZr", "spin": "singlet", "starts_relaxed": {"by the learned potential": 24, "by DFT, until clearly higher": 3}, "in_PBE0-D3(BJ)": {"bonds_to_the_centre": [{"ligand": "Cl", "count": 3, "distances_Å": {"Zr–Cl": 2.336}, "bond_order": 1.02, "relaxed_force_constant_N_per_m": 224, "ligand's_intrinsic_charge_e": -0.36}, {"ligand": "NH2", "count": 1, "distances_Å": {"Zr–N": 1.989}, "bond_order": 1.16, "relaxed_force_constant_N_per_m": 350, "ligand's_intrinsic_charge_e": -0.26}], "angles_degrees": {"Cl–Zr–Cl": [109, 110, 115], "Cl–Zr–N": [107, 109]}, "centre's_charge_e": {"intrinsic": 1.34, "Bader": 2.4}, "dipole_moment_D": 2.8, "highest_filled_level_eV": -8.43, "orbital_gap_eV": 6.22, "zero_point_energy_kJ_per_mol": 72.8, "entropy_at_298_K_J_per_mol_K": 394, "strongest_harmonic_infrared_bands_[cm⁻¹,km/mol]": [[406, 135], [472, 213], [488, 73], [671, 121], [3554, 91]], "atoms_Å": "Zr 0.000 0.000 0.000; Cl 0.424 -2.231 -0.545; Cl -0.817 1.295 -1.764; Cl 1.948 0.984 0.854; N -1.391 -0.005 1.421; H -1.536 -0.750 2.090; H -2.056 0.737 1.597"}}, {"species": "HCl", "name": "hydrogen chloride", "formula": "HCl", "smiles": "Cl", "spin": "singlet"}], "run_times": ["search over shapes, conformers and spins, with the learned potential OrbMol-v2, 4 runs (2 to 7 atoms): 9 to 19 s each on 4 vCPUs (AMD EPYC).", "PBE0-D3(BJ) relaxations and vibrations, in the DFT code, 4 runs (2 to 7 atoms): 4 to 273 s each on 4 vCPUs (AMD EPYC).", "single points in four functionals, with PBE0's charges and bond orders, in the DFT code, 5 runs (2 to 9 atoms): 8 to 88 s each on 4 vCPUs (AMD EPYC).", "PBE0 single points without and with spin–orbit coupling, in the DFT code, 5 runs (2 to 9 atoms): 3 to 12 s each on 4 vCPUs (AMD EPYC).", "CCSD(T) in a triple-zeta basis, and MP2 in a quadruple-zeta one, in the DFT code (5 atoms): 30 s on 8 vCPUs (AMD EPYC).", "CCSD(T) in a triple-zeta basis, and MP2 in a quadruple-zeta one, in the DFT code, 2 runs (2 to 4 atoms): 3 s each on 4 vCPUs (AMD EPYC).", "CCSD(T) in a triple-zeta basis, and MP2 in a quadruple-zeta one, in the DFT code, 2 runs (7 to 9 atoms): 28 to 54 s each on 16 vCPUs (AMD EPYC).", "search for the saddle point, with the learned potential OrbMol-v2 (9 atoms): 134 s on 4 vCPUs (AMD EPYC).", "PBE0-D3(BJ) saddle search and vibrations, in the DFT code (9 atoms): 417 s on 4 vCPUs (AMD EPYC)."]}